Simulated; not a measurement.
{"formula": "YMg2Ag", "space_group": "Cmcm", "property": "plasma frequency and Fermi velocity", "method": {"name": "r²SCAN", "program": "The DFT code and BoltzTraP2 26.3.1", "known_error": "In our tests on 28 metals, its plasma frequencies missed the measured ones by 13% in the median and were mostly too high, most of all in the magnets Fe and FeSn, at 1.7 and 2.6 times the measured."}, "notes": ["BoltzTraP2 interpolated the bands from 460 irreducible k-points. The sums over the Fermi surface are at 300 K, without spin–orbit coupling. The plasma frequency is Drude's, unscreened. All electrons are taken to have one mean free path λ, which isn't calculated. Correlations that make electrons heavier are left out."], "structure": {"cell": {"a": 4.42, "b": 10.45, "c": 8.073}, "sites": [["Y", "4c", 0, 0.0589, 0.25], ["Mg", "8f", 0, 0.3552, 0.0542], ["Ag", "4c", 0, 0.7695, 0.25]], "relaxed_in": "r²SCAN", "starting_structure": "a calculated one from the Alexandria database"}, "values": {"plasma_frequency_eV": 4.0, "rms_fermi_velocity_1e5_m_per_s": 4.9, "resistivity_times_mean_free_path_1e-16_ohm_m2": 16.6, "lowest_plasma_frequency_eV": 3.29, "highest_plasma_frequency_eV": 4.96, "resistivity_times_mean_free_path_along_best_axis_1e-16_ohm_m2": 11.2, "resistivity_times_mean_free_path_along_worst_axis_1e-16_ohm_m2": 23.5}, "ground_state": {"method": "r²SCAN", "program": "dft", "energy_above_hull_meV_per_atom": 6, "magnetic_order": "none"}, "notes_on_the_results": {"notes": ["The plasma frequency is 4.96 eV along a, 3.55 along b and 3.29 along c, with a root mean square of 4.00. On their own k-mesh, these sums have 0.59 states per eV and atom at the Fermi level.", "The resistivity times λ is 11.2 × 10⁻¹⁶ Ω m² along a, 20.1 along b and 23.5 along c, with a harmonic mean of 16.6."]}, "run_times": {"this_property": ["r²SCAN single point with band energies (8 atoms, 240 k-points, bands at 88 k-points): 20 s on 4 vCPUs (AMD EPYC).", "r²SCAN single point with band energies, 4 runs (8 atoms, 240 k-points): from 9 s (bands at 200 k-points) to 15 s (bands at 320 k-points) on 16 vCPUs (AMD EPYC), summing to 47 s.", "BoltzTraP2, band interpolation and Boltzmann transport, 3 runs (8 atoms, 5 bands): from 3 s (88 irreducible k-points) to 5 s (460 irreducible k-points) on 4 vCPUs (AMD EPYC), summing to 12 s.", "Together these used 15 vCPU-minutes."]}}